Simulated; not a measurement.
{"formula": "YFe6In6", "space_group": "Immm", "property": "orbital make-up of the electronic states", "method": {"name": "r²SCAN, with Löwdin's projections of the states", "program": "our DFT code", "known_error": "In our tests on 61 crystals, our DFT code and VASP agreed within 0.05 eV on a centre and 1 point on a share nine times in ten, but another choice of orbitals often changes a share by 10 to 60% of itself, and typically moves a centre by 0.1 eV, or by 0.3 for an early metal's d and 0.7 for a metal's p."}, "notes": ["Our DFT code projects the states on free atoms' orbitals, made orthogonal by Löwdin's method, and our own script averages over energy, so counts and shares are approximate.", "A shell's centre is the mean energy of the middle 80% of its filled states, over all its element's atoms, and its marks are the means around their 10% and 90% points. Its count includes its share of the bonds, so a formally empty shell has one too.", "Energies are from the Fermi level, and states are counted down to −12 eV, or −17 for Y 4d, In 5s and In 5p. A shell may have gaps between its marks, so its centre is a mean and needn't be a level. Weight in a distant band can pull a mark far out, and the centre too.", "Densities of states are of both spins, and are converged to about 5%, except beside narrow peaks and in dips. Those at the Fermi level are averaged over about 0.1 eV, so beside a steep edge they take in its tail.", "The rest of the states lies in shells that aren't named, such as most elements' outer s, or in no orbital, as between the atoms. Most metals' empty p shells aren't projected on, so their neighbours' counts and shares take in part of that weight.", "The d shell of Y is wide enough to take in part of the neighbours' states, so its weight in the filled states and at the Fermi level can be too high.", "These states are calculated without spin–orbit coupling, which would split In 5p.", "The remaining notes are on the crystal's structure and ground state.", "r²SCAN puts the magnetic metals Cr, Fe and Co too low in energy beside many of their compounds, so one that has been made can seem unstable, most of all where that element is among its competing phases.", "r²SCAN can give a metal moments that are too large, or that the real one lacks, and can choose the wrong order."], "values": {"filled_shells": {"Y 4d": {"electrons_per_atom": 2.4, "centre_eV": -2.2, "lower_mark_eV": -6.1, "upper_mark_eV": -0.3}, "Fe 3d": {"electrons_per_atom": 6.7, "centre_eV": -2.52, "lower_mark_eV": -4.1, "upper_mark_eV": -0.6}, "In 5s": {"electrons_per_atom": 1.2, "centre_eV": -5.83, "lower_mark_eV": -8.9, "upper_mark_eV": -1.9}, "In 5p": {"electrons_per_atom": 2.4, "centre_eV": -3.17, "lower_mark_eV": -7.3, "upper_mark_eV": -0.6}}, "states_at_the_fermi_level_per_eV_per_atom": 0.59, "mean_states_per_eV_per_atom_in_ranges_from_the_fermi_level": {"−1.5 to 0 eV": 0.87, "−0.3 to 0 eV": 0.68, "0 to 0.3 eV": 0.44, "0 to 1.5 eV": 0.54}, "shares_at_the_fermi_level_percent": {"Fe 3d": 64, "In 5p": 19, "Y 4d": 9, "In 5s": 2, "the rest": 6}, "states_at_the_fermi_level_per_eV_per_atom_of_its_element": {"Y 4d": 0.69, "Fe 3d": 0.82, "In 5s": 0.03, "In 5p": 0.24}}, "structure": {"cell": {"a": 5.318, "b": 9.188, "c": 9.356}, "sites": [["Y", "2a", 0, 0, 0], ["Fe", "4j", 0.5, 0, 0.2402], ["Fe", "8k", 0.25, 0.25, 0.25], ["In", "4g", 0, 0.3422, 0], ["In", "4h", 0, 0.3194, 0.5], ["In", "4i", 0, 0, 0.3281]], "relaxed_in": "r²SCAN", "starting_structure": "a calculated one from the Open Quantum Materials Database"}, "ground_state": {"method": "r²SCAN", "program": "our DFT code", "energy_above_hull_meV_per_atom": 100, "magnetic_order": "ferromagnetic"}, "notes_on_the_results": {"notes": ["Within 1.5 eV of the Fermi level the density of states, per eV and atom and averaged over about 0.1 eV, is highest (1.09) at −0.65 eV. Within 1.5 eV of the Fermi level it is lowest (0.31) at +0.30 eV."]}, "run_times": {"this_property": ["Our DFT code, r²SCAN single point with density of states (13 atoms, 8×8×8 k-mesh, 14×14×14 k-mesh for the density of states, spin-polarised): 3.7 min on 16 vCPUs (Intel Xeon)."]}}